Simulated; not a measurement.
{"material": "amorphous SiO₂/largely crystalline HfO₂ with an oxide layer of 75% Ra and 25% Dy", "family": "dipole layers between amorphous silica and largely crystalline hafnia", "design": {"dopant": "Ra", "codopant": "Dy", "share": 25}, "added_cations_1e14_per_cm2": {"Dy": 1.81, "Ra": 5.44}, "method": "Learned potentials made this structure. NEP89 quenched the two films, and PET-MAD relaxed them, and then, with every mass set to 25 u, melted the middle of the stack at 5000 K, held it at 3200 K for 4.5 ps, cooled it to 1400 K in 9 ps and then to 100 K, and relaxed it. r²SCAN in our DFT code at 500 eV (PAW, Γ point, dipole correction) then relaxed it for up to 12 steps, towards 0.12 eV/Å. Atoms tagged 0 stayed where the potentials put them, and those tagged 2 moved as one body. The undoped stacks' and crystalline oxides' values were calculated beforehand in our DFT code, with the same PAW files. A threshold shift is the vacuum step of a blank, which is the same stack with a layer of HfO₂, less this stack's. The learned potential is poor for open 4f shells, so it melted Y in place of Dy, and only the DFT relaxation tells the two apart. There Dy is trivalent, with its 4f electrons held in the core, so their levels are left out of the gap.", "check_against_measurements": "This method missed its check: for six elements, differences between mean shifts were 0.32 V off, where 0.25 was allowed and predicting no change gives 0.44. That supports a large change's direction, and not its size. The other quantities are unchecked. Measured with Dy alone, in other stacks: about −0.25 V from a 1 nm cap, of which an unknown share reached the interface (Van Elshocht et al., Journal of Vacuum Science and Technology B 27, 209, 2009). No measured shift was compared for Ra.", "limits": "There is no silicon channel, gate metal or fixed charge, and the layer was put at the interface by hand. The potentials have no explicit long-range electrostatics. PET-MAD's energies favour large dipoles more than r²SCAN's do, so it probably exaggerates differences between layers. The slab's free faces can set its gap. The melt's height is fixed by an assumed volume for each oxide, which the added thickness mostly repeats.", "note": "This is one small glass. Its step scatters from glass to glass by 0.6 to 1.2 V, depending on the layer, so only the mean of many is a prediction. A state's shares are as our DFT code divides it among the atoms, and another division would give other shares.", "caution": "Some of these results are doubtful; see the notes after them.", "zero_of_the_shifts": "The blank only adds HfO₂ to HfO₂, which should shift nothing, yet its vacuum step lies 0.26 ± 0.05 V from that of the stack with no layer, for an unknown cause. So the zero of these shifts is unsure by about that much, and those from the blank were mostly more negative than the measured ones.", "threshold_shift_of_all_cells_V": {"mean": -1.025, "standard_error": 0.08, "cells": 124, "mean_from_the_stack_with_no_layer": -0.768}, "r2SCAN": {"vacuum_step_hafnia_less_silica_eV": -0.988, "slab_gap_eV": 3.841, "highest_filled_state_shares": {"Si": 0.0, "O": 0.93, "Hf": 0.05, "Dy": 0.0, "Ra": 0.02}, "lowest_empty_state_shares": {"Si": 0.01, "O": 0.57, "Hf": 0.2, "Dy": 0.04, "Ra": 0.17}, "threshold_shift_V": -1.104, "largest_force_left_eV_per_angstrom": 0.079, "dopants": {"Dy": {"effective_coordination_number": 5.0, "oxygen_bond_angstrom": 2.245, "share_of_its_oxygens_on_Si": 0.2, "share_of_its_oxygens_on_Hf": 0.7}, "Ra": {"effective_coordination_number": 5.57, "oxygen_bond_angstrom": 2.79, "share_of_its_oxygens_on_Si": 0.36, "share_of_its_oxygens_on_Hf": 0.64}}, "Si_O_Si_bridges": 46, "oxygens_on_one_Si": 5, "O_O_bonds": 0}, "structure_from_the_learned_potentials": {"cell_angstrom": [10.5, 10.5, 30.0], "elements": "Si O Si Si Si O O O O Si O O Si O O O O O Si O O Si O O Si Si O Si O Si O O O O Si O O Si O Si O O O Si Si O Si Si Si O Si O O O Si O O O O O O O O Si O O O O O Si O O O Hf Hf Hf Hf Hf Hf O Hf O Hf O O O O O Hf Hf O O O O Hf O O O Hf O O O O O Hf O O O O Hf Hf Hf Hf O O O O O O O O Hf O Hf O O O Hf O O O O Hf O O O O Hf O Hf O O Hf O O O O Dy Dy Ra Ra O Ra O O Ra O O Ra Ra O", "tags": "11110110001110111110001100100110001001000111100100111100011001000011011112122121111121212221122221111212121121221211221111211221112211222222122211111111111111111", "positions_angstrom": [[9.17, 8.38, 11.937], [9.23, 9.989, 11.931], [6.132, 8.12, 11.819], [2.122, 6.912, 9.417], [8.864, 7.868, 6.477], [9.814, 2.024, 12.289], [1.152, 5.624, 9.566], [5.533, 2.681, 6.814], [7.373, 4.471, 6.174], [2.384, 2.802, 9.03], [2.275, 9.324, 12.576], [9.463, 4.272, 10.406], [5.113, 5.182, 12.018], [10.433, 10.126, 8.705], [3.125, 9.913, 10.022], [8.776, 1.198, 9.941], [9.297, 7.848, 10.395], [3.411, 1.874, 9.854], [7.972, 7.474, 9.529], [9.747, 3.645, 5.525], [7.304, 3.575, 8.618], [9.928, 2.061, 5.905], [5.742, 6.637, 12.591], [10.429, 7.822, 12.762], [4.35, 5.27, 8.934], [6.373, 3.944, 7.325], [2.091, 7.592, 10.864], [0.784, 9.171, 7.693], [3.167, 4.187, 8.815], [2.127, 5.321, 13.237], [0.933, 4.868, 12.104], [6.188, 0.344, 5.796], [8.029, 0.079, 7.641], [1.421, 7.861, 8.378], [0.579, 4.503, 10.552], [2.064, 2.247, 7.566], [4.922, 0.519, 8.148], [5.858, 0.534, 12.246], [10.311, 8.581, 6.556], [8.949, 4.845, 6.307], [3.718, 6.763, 9.014], [2.054, 6.883, 13.725], [7.83, 7.738, 12.606], [8.474, 4.588, 9.138], [4.278, 0.52, 9.633], [1.906, 10.106, 7.01], [2.13, 1.106, 6.433], [8.801, 1.019, 11.575], [5.07, 1.144, 6.648], [5.334, 5.141, 7.666], [3.074, 8.819, 11.225], [6.188, 9.494, 12.761], [5.5, 0.434, 10.653], [7.691, 5.89, 9.646], [7.746, 10.481, 6.035], [3.649, 1.097, 5.85], [9.071, 6.394, 5.802], [5.106, 5.072, 10.384], [6.009, 4.137, 12.816], [9.815, 1.931, 7.534], [0.899, 1.515, 5.435], [4.685, 1.213, 13.057], [9.45, 4.824, 7.864], [9.256, 0.728, 8.473], [8.181, 7.773, 7.962], [7.981, 8.925, 5.595], [3.531, 5.073, 12.45], [7.319, 1.316, 12.233], [8.751, 1.072, 5.318], [1.3, 8.306, 13.473], [6.728, 8.183, 10.28], [1.18, 3.064, 10.078], [3.489, 5.899, 18.715], [7.059, 9.17, 24.253], [5.078, 6.69, 17.646], [8.809, 6.586, 23.154], [5.306, 1.334, 23.151], [3.664, 4.913, 20.499], [5.306, 6.584, 23.155], [7.513, 1.265, 18.588], [5.917, 2.454, 19.23], [0.924, 9.216, 14.728], [1.049, 10.47, 16.283], [5.661, 3.476, 17.622], [1.805, 10.465, 24.622], [6.226, 0.55, 16.174], [0.062, 5.177, 22.675], [1.593, 1.371, 21.118], [0.058, 9.173, 24.254], [1.806, 6.584, 23.158], [0.054, 10.427, 22.67], [5.272, 6.479, 20.988], [1.98, 6.278, 20.938], [3.555, 10.422, 22.667], [0.058, 3.921, 24.256], [7.058, 2.447, 22.864], [1.805, 2.771, 24.679], [4.617, 0.801, 18.591], [8.026, 1.331, 16.566], [5.25, 1.215, 20.994], [1.293, 8.767, 17.491], [8.809, 8.022, 24.681], [9.41, 10.446, 16.311], [5.306, 10.463, 24.624], [6.947, 5.345, 20.53], [0.058, 7.703, 22.864], [4.099, 8.401, 18.318], [9.082, 1.028, 20.934], [8.805, 10.463, 24.628], [2.061, 7.916, 19.047], [8.808, 1.335, 23.153], [3.558, 9.17, 24.252], [0.089, 5.738, 20.399], [1.807, 8.024, 24.682], [2.443, 9.759, 19.959], [5.895, 8.273, 16.499], [7.059, 10.42, 22.668], [3.556, 7.697, 22.866], [3.257, 3.069, 19.723], [8.712, 6.352, 20.936], [7.698, 3.73, 19.511], [3.361, 1.084, 20.284], [0.057, 2.455, 22.861], [4.739, 9.996, 17.019], [0.222, 8.396, 20.039], [7.058, 7.697, 22.865], [8.804, 5.213, 24.625], [9.324, 2.319, 19.375], [9.218, 2.953, 17.385], [0.147, 0.847, 18.76], [5.307, 2.771, 24.678], [3.554, 5.17, 22.672], [0.356, 10.34, 20.512], [6.771, 6.244, 18.619], [7.055, 5.171, 22.67], [3.556, 2.448, 22.864], [5.305, 5.212, 24.628], [3.556, 3.919, 24.255], [8.809, 2.772, 24.681], [1.804, 1.336, 23.15], [0.598, 6.279, 18.552], [5.308, 8.022, 24.678], [7.058, 3.919, 24.253], [1.807, 5.214, 24.635], [4.528, 8.297, 11.426], [8.238, 6.132, 15.704], [7.542, 2.946, 15.4], [7.555, 4.486, 17.065], [6.612, 7.116, 14.751], [1.806, 1.637, 13.005], [9.299, 7.98, 17.425], [1.968, 4.31, 14.45], [8.621, 4.12, 13.267], [5.459, 3.958, 20.608], [1.152, 1.779, 15.586], [1.408, 3.896, 17.084], [5.408, 5.717, 15.954], [0.009, 3.868, 19.87], [4.919, 2.894, 14.968], [6.205, 9.25, 20.519], [3.134, 10.462, 16.118]]}, "structure_after_r2SCAN": {"cell_angstrom": [10.5, 10.5, 30.0], "elements": "Si O Si Si Si O O O O Si O O Si O O O O O Si O O Si O O Si Si O Si O Si O O O O Si O O Si O Si O O O Si Si O Si Si Si O Si O O O Si O O O O O O O O Si O O O O O Si O O O Hf Hf Hf Hf Hf Hf O Hf O Hf O O O O O Hf Hf O O O O Hf O O O Hf O O O O O Hf O O O O Hf Hf Hf Hf O O O O O O O O Hf O Hf O O O Hf O O O O Hf O O O O Hf O Hf O O Hf O O O O Dy Dy Ra Ra O Ra O O Ra O O Ra Ra O", "tags": "11110110001110111110001100100110001001000111100100111100011001000011011112122121111121212221122221111212121121221211221111211221112211222222122211111111111111111", "positions_angstrom": [[9.223, 8.392, 11.903], [9.2, 9.988, 11.834], [6.188, 8.125, 11.786], [2.126, 6.926, 9.436], [8.864, 7.868, 6.477], [9.872, 2.008, 12.247], [1.164, 5.637, 9.618], [5.533, 2.681, 6.814], [7.373, 4.471, 6.174], [2.384, 2.802, 9.03], [2.356, 9.334, 12.613], [9.477, 4.271, 10.392], [5.071, 5.208, 11.943], [10.433, 10.126, 8.705], [3.165, 9.916, 10.035], [8.78, 1.24, 9.916], [9.35, 7.81, 10.375], [3.423, 1.878, 9.849], [8.005, 7.466, 9.528], [9.747, 3.645, 5.525], [7.304, 3.575, 8.618], [9.928, 2.061, 5.905], [5.835, 6.604, 12.484], [10.484, 7.95, 12.779], [4.35, 5.27, 8.934], [6.373, 3.944, 7.325], [2.1, 7.644, 10.86], [0.784, 9.171, 7.693], [3.167, 4.187, 8.815], [2.192, 5.344, 13.175], [0.92, 4.828, 12.15], [6.188, 0.344, 5.796], [8.029, 0.079, 7.641], [1.421, 7.861, 8.378], [0.591, 4.495, 10.585], [2.064, 2.247, 7.566], [4.922, 0.519, 8.148], [5.91, 0.536, 12.211], [10.311, 8.581, 6.556], [8.949, 4.845, 6.307], [3.718, 6.763, 9.014], [2.009, 6.864, 13.766], [7.893, 7.729, 12.561], [8.483, 4.58, 9.137], [4.302, 0.531, 9.641], [1.906, 10.106, 7.01], [2.13, 1.106, 6.433], [8.834, 1.036, 11.552], [5.07, 1.144, 6.648], [5.334, 5.141, 7.666], [3.116, 8.83, 11.248], [6.27, 9.501, 12.708], [5.555, 0.446, 10.613], [7.704, 5.887, 9.635], [7.746, 10.481, 6.035], [3.649, 1.097, 5.85], [9.071, 6.394, 5.802], [5.178, 5.042, 10.32], [5.802, 4.104, 12.8], [9.815, 1.931, 7.534], [0.899, 1.515, 5.435], [4.714, 1.161, 13.018], [9.45, 4.824, 7.864], [9.256, 0.728, 8.473], [8.181, 7.773, 7.962], [7.981, 8.925, 5.595], [3.464, 5.344, 12.172], [7.351, 1.347, 12.194], [8.751, 1.072, 5.318], [1.367, 8.349, 13.525], [6.766, 8.204, 10.243], [1.186, 3.066, 10.076], [3.996, 5.616, 18.573], [7.597, 9.167, 24.074], [5.475, 6.614, 17.565], [9.347, 6.583, 22.975], [5.845, 1.331, 22.973], [4.211, 4.796, 20.374], [5.845, 6.58, 22.976], [7.911, 1.203, 18.482], [6.272, 2.422, 19.172], [1.062, 9.199, 14.827], [1.275, 10.56, 16.396], [6.087, 3.336, 17.501], [2.344, 10.462, 24.444], [6.465, 0.468, 16.08], [0.6, 5.174, 22.496], [2.178, 1.35, 20.938], [0.596, 9.169, 24.075], [2.345, 6.581, 22.98], [0.592, 10.423, 22.491], [5.753, 6.404, 20.802], [2.453, 6.225, 20.771], [4.094, 10.418, 22.489], [0.596, 3.917, 24.077], [7.597, 2.444, 22.685], [2.343, 2.768, 24.5], [5.139, 0.524, 18.595], [8.237, 1.272, 16.421], [5.894, 1.116, 20.894], [1.638, 8.738, 17.407], [9.347, 8.018, 24.502], [9.634, 10.404, 16.297], [5.845, 10.459, 24.446], [7.447, 5.344, 20.337], [0.597, 7.7, 22.685], [4.326, 8.228, 18.105], [9.576, 0.969, 20.714], [9.344, 10.46, 24.45], [2.398, 7.863, 18.906], [9.347, 1.332, 22.974], [4.096, 9.167, 24.073], [0.567, 5.64, 20.248], [2.346, 8.021, 24.503], [2.855, 9.624, 19.901], [6.224, 8.192, 16.367], [7.598, 10.417, 22.489], [4.095, 7.693, 22.688], [4.032, 2.823, 19.616], [9.225, 6.299, 20.782], [8.141, 3.671, 19.389], [3.977, 0.797, 20.287], [0.595, 2.451, 22.682], [5.014, 9.89, 16.942], [0.519, 8.466, 19.895], [7.597, 7.694, 22.686], [9.343, 5.209, 24.446], [9.719, 2.309, 19.123], [9.542, 2.904, 17.2], [0.686, 0.866, 18.497], [5.846, 2.767, 24.499], [4.092, 5.166, 22.493], [0.875, 10.361, 20.306], [7.253, 6.184, 18.422], [7.593, 5.168, 22.491], [4.095, 2.444, 22.686], [5.844, 5.209, 24.449], [4.094, 3.916, 24.076], [9.347, 2.768, 24.502], [2.343, 1.333, 22.971], [1.026, 6.234, 18.416], [5.846, 8.018, 24.5], [7.596, 3.915, 24.074], [2.346, 5.21, 24.456], [4.569, 8.297, 11.437], [8.448, 5.962, 15.349], [7.761, 2.863, 15.259], [7.876, 4.403, 16.831], [6.772, 7.012, 14.615], [1.917, 1.689, 12.967], [9.764, 7.771, 16.895], [2.336, 4.282, 14.341], [8.47, 4.096, 13.073], [6.005, 3.927, 20.573], [1.441, 1.768, 15.538], [1.834, 3.849, 17.034], [5.687, 5.611, 15.893], [0.479, 3.786, 19.681], [4.987, 2.79, 15.019], [7.534, 9.505, 20.135], [3.392, 10.532, 16.198]]}, "notes_on_the_results": {"known_limit": "Where our DFT code holds a lanthanide's 4f shell in the core, it uses pslibrary's PAW files with an added f projector. That projector was set by agreement with VASP, so a repeat in VASP isn't wholly independent. "}, "run_times": ["melt and quench of 2 cells with the learned potential PET-MAD, 64 runs (161 atoms): 2,037 to 5,938 s each on 4 vCPUs (AMD EPYC, Intel Xeon).", "r²SCAN relaxation in our DFT code, 127 runs (161 atoms): 320 to 2,757 s each on 16 vCPUs (AMD EPYC, Intel Xeon).", "HSE06 single point in our DFT code, 4 runs (161 atoms): 553 to 1,303 s each on 16 vCPUs (AMD EPYC, Intel Xeon)."]}